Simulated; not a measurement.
{"formula": "Cs2Co(SO4)2·6H2O", "space_group": "P2_1/c", "property": "refractive index and optical absorption", "method": {"name": "r²SCAN+U by independent particles, moved to HSE06's gap, without excitons, local fields, phonons or spin–orbit coupling", "program": "dft", "known_error": "We have no test on magnets, and in our tests on 54 other crystals with direct gaps over 1.2 eV, it missed the refractive index measured below the gap by 3% on average."}, "notes": ["In a magnet one shift for all transitions is crude, and those within an ion's own shell, which colour many such crystals, are missing.", "The onsets share the error of HSE06's gap. In our tests on 44 magnetic insulators of 3d metals, HSE06 missed the measured gap, mostly an edge of absorption, by 0.7 eV on average, and was usually too wide.", "Coordinates of k are in the reciprocal axes of the conventional cell.", "The remaining notes are on the crystal's structure and ground state.", "In our tests on oxides, the gap in r²SCAN with a U missed measured ones by 0.5 eV on average, and was about as often too wide as too narrow.", "r²SCAN+U can choose the wrong magnetic order, or give one to a crystal that really has none."], "caution": "Some of these results are doubtful; see the notes after them.", "values": {"refractive_index_at_long_wavelengths": 1.53, "electronic_permittivity": 2.34, "refractive_index_at_589_nm": 1.54, "refractive_index_at_589_nm_by_polarisation": {"at 29° from a": 1.53, "along b": 1.54, "at 12° from c": 1.54}, "birefringence_at_long_wavelengths": 0.012, "birefringence_at_589_nm": 0.012, "abbe_number": 77, "onset_of_direct_absorption_at_1_per_μm_eV": 5.99, "onset_above_band_gap_eV": 0.88, "onset_of_direct_absorption_at_10_per_μm_eV": 8.41, "direct_absorption_at_589_nm_per_μm": 0, "efficiency_of_an_ideal_solar_cell_0.5_μm_thick_by_direct_absorption_percent": 0.0}, "measured": ["Measured: refractive index 1.5085 (at 589 nm, middle principal value, 298 K).", "Measured: refractive index 1.5032 (single crystal, at 656 nm, least principal value).", "Measured: refractive index 1.5132 (at 589 nm, greatest principal value, 298 K).", "Measured: refractive index 1.5057 (at 589 nm, least principal value, 298 K).", "Measured: size of the birefringence 0.0075 (monoclinic Tutton's salt, single crystal, at 589 nm)."], "structure": {"cell": {"a": 6.371, "b": 12.794, "c": 9.305, "beta": 106.88}, "sites": [["Cs", "4e", 0.3519, 0.1464, 0.6321], ["Co", "2a", 0, 0, 0], ["H", "4e", 0.0248, 0.6835, 0.6523], ["H", "4e", 0.0779, 0.5962, 0.7759], ["H", "4e", 0.0844, 0.1285, 0.2385], ["H", "4e", 0.3118, 0.6406, 0.5214], ["H", "4e", 0.3155, 0.0972, 0.2151], ["H", "4e", 0.3335, 0.5628, 0.399], ["S", "4e", 0.2611, 0.6444, 0.1018], ["O", "4e", 0.0023, 0.1097, 0.8297], ["O", "4e", 0.0613, 0.6817, 0.1387], ["O", "4e", 0.16, 0.1112, 0.1638], ["O", "4e", 0.1999, 0.5779, 0.9663], ["O", "4e", 0.2949, 0.5663, 0.4935], ["O", "4e", 0.3906, 0.7355, 0.0782], ["O", "4e", 0.3985, 0.5819, 0.2299]], "relaxed_in": "r²SCAN+U (U = 2.3 eV on Co)", "starting_structure": "a calculated one from the Materials Project"}, "ground_state": {"method": "r²SCAN+U", "program": "dft", "energy_above_hull_meV_per_atom": 0, "magnetic_order": "ferromagnetic", "kind_of_order_is_decided_in_this_method": false}, "notes_on_the_results": {"notes": ["Every transition is moved up by 1.05 eV, which makes the least direct gap 5.11 eV, as in HSE06. That is also its band gap.", "The transition across r²SCAN+U's least direct gap, at the zone-boundary point k = (0.5, 0, 0), is forbidden or nearly so: its Kane energy 2|p|²/m is under 0.01 eV. No transition at that point up to 3.0 eV higher has a mean Kane energy of 1 eV.", "Direct absorption that is under 1 per μm, but can still matter in a thick piece, begins at the least direct gap of 5.11 eV.", "Some polarisation reaches 1 per μm at 5.97 eV, but from 6.06 to 6.75 eV none does, and only at 7.01 eV do they all. The first polarisation lies along b and the last along b, 0° apart. In between, the strongest absorption falls back to 0.00 per μm, at 6.16 eV.", "Up to 12 eV, the mean ε₂, smoothed by 0.1 eV, has a peak of 2.5 at 11.2 eV.", "A weaker band lies below the main absorption, and the onset at 1 per μm may be either's.", "The remaining notes are on the crystal's structure and ground state.", "The magnetic order is undecided, since the lowest states are too close to rank with confidence."]}, "run_times": {"this_property": ["HSE06 single point with band energies (62 atoms, 8 k-points, bands at 5 k-points, spin-polarised): 88 s on 32 vCPUs (AMD EPYC).", "r²SCAN+U single point with independent-particle optics (62 atoms, 63 k-points, 321 bands, k·p interpolation between the k-points, spin-polarised): 3.2 min on 16 vCPUs (AMD EPYC).", "r²SCAN+U single point with independent-particle optics (62 atoms, 63 k-points, 1 k-point for the optics, 109 empty bands, spin-polarised): 3.6 min on 16 vCPUs (AMD EPYC).", "Together these used 2.6 vCPU-hours."]}}